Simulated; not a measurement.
{"formula": "SrMg2S3", "space_group": "P-3m1", "property": "point defect", "of": {"defect": "Mg on Sr's site"}, "method": {"name": "HSE06 supercell at one k-point, with the atoms held where r²SCAN left them after a search in PBEsol, and corrected for its size", "program": "VASP 6.6.1, with our DFT code for the band gap and the permittivities, and pydefect 0.10.1 for the correction", "known_error": "This sort of defect wasn't checked systematically, but donors' levels deeper than 0.1 eV were 0.3 eV from measured ones on average, and anion vacancies' 0.5 eV; it binds localised holes less deeply than our study in r²SCAN, by up to 2 eV in the widest gaps."}, "notes": ["Charges from +2 to −2 were calculated, in a supercell of 54 atoms whose images lie 11.6 Å apart. There, at one mean-value k-point, away from Γ, VASP relaxed 17 defect structures with PBEsol, and then, with r²SCAN, the best at each charge that the defect held. A relaxation stops, often at its first step in the second functional, once it is predicted to gain under 4 meV more in the first or 8 meV in the second, and that gain is counted. One that runs out of steps may have up to 50 meV left. The size correction (after Kumagai and Oba) uses a static permittivity of 13.7 to 15.2 by axis.", "An electron that might trap itself beside it wasn't sought. This Mg has no valence electron left to give once the defect's charge is 0, so at +2 the further holes are on the host's atoms. Only the nearest neighbours are listed, so longer bonds may be left out.", "The remaining notes are on the crystal's structure and ground state.", "The gap in r²SCAN is typically 20 to 30% too narrow, by our tests."], "caution": "Some of these results are doubtful; see the notes after them.", "values": {"host_band_gap_eV": 3.54, "stable_charges": [2, 0], "transition_levels": [{"charges": "+2/0", "above_valence_band_eV": 0.34, "below_conduction_band_eV": 3.2}]}, "structure": {"cell": {"a": 3.875, "c": 9.542}, "sites": [["Sr", "1a", 0, 0, 0], ["Mg", "2d", "1/3", "2/3", 0.3461], ["S", "1b", 0, 0, 0.5], ["S", "2d", "1/3", "2/3", 0.8029]], "relaxed_in": "r²SCAN", "starting_structure": "a calculated one from the Open Quantum Materials Database"}, "ground_state": {"method": "r²SCAN", "program": "our DFT code", "energy_above_hull_meV_per_atom": 76, "magnetic_order": "none"}, "notes_on_the_results": {"notes": ["VASP then ran HSE06 on three of the defect's structures and on the perfect cell, with the atoms held. Those are the states that were stable in r²SCAN or might become so, and the hybrid hasn't tested any other charge. The valence-band top is the perfect cell's highest level, moved by r²SCAN's step from its k-point to the true top, and the gap of 3.5 eV is HSE06's by our DFT code.", "As the Fermi level rises through the gap, the defect's charge goes from +2 to 0. (+2/0) lies 0.34 eV above the valence-band top and 3.20 eV below the conduction-band bottom. It takes more than one electron at once (negative U), and there the charge +1 lies 0.34 eV higher. No negative state was found to be stable in the gap.", "Counting from the valence-band top, the study from r²SCAN's energies, in the same gap, has (+2/+1) at 0.25 eV; (+1/0) at 0.31 eV. That study's energy at a charge of +1 isn't plain r²SCAN's, whose self-interaction tends to spread a carrier. The trapped hole's energy is taken from its orbital, as calculated in the same structure without that carrier.", "At a charge of 0, it has 6 S at 2.75 Å, where Sr had 6 S at 2.92 Å. At a charge of +2, it has 5 S at 2.44 to 2.66 Å, where Sr had 6 S at 2.92 Å (of which 1 S is now 3.57 Å away), and lies 0.7 Å off the site, and 2 S atoms have moved 1.0 Å towards the defect's site, and two S have formed a bond of 2.13 Å.", "With self-interaction taken out, the study in r²SCAN traps a hole 0.31 eV from the valence-band top, at a charge of +1. Methods can differ by half an eV or more on such a carrier, even on one structure.", "HSE06 often makes so wide a gap too narrow, by a few tenths of an eV or, in the widest, by over 2 eV, so levels may lie further from one edge or both than is given, and one just inside the true gap may be missed."]}, "run_times": {"this_property": ["Our DFT code, r²SCAN single point (6 atoms, 72 k-points): 7 s on 4 vCPUs (Intel Xeon).", "Our DFT code, HSE06 single point with band energies (6 atoms, 50 k-points, bands at 2 k-points): 9 s on 16 vCPUs (AMD EPYC).", "Our DFT code, r²SCAN single point with band energies (6 atoms, 144 k-points, bands at 4 k-points): 8 s on 4 vCPUs (Intel Xeon).", "Our DFT code, r²SCAN DFPT Γ-point phonons, permittivity and Born charges with their ground state (6 atoms, 72 k-points, further k-points of its own for the field's response): 21 s on 4 vCPUs (Intel Xeon).", "pydefect, finite-size charge corrections, 20 runs: 2 to 4 s each on 4 vCPUs (AMD EPYC), summing to 54 s.", "Its runs, timed or not, include those on the perfect crystal, and the semilocal search for the defect's structures."]}}